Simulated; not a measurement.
{"formula": "MgNb2Pt9", "space_group": "P4/mmm", "property": "electric field gradients and quadrupole couplings", "method": {"name": "r²SCAN", "program": "dft", "known_error": "These runs use's own PAW data, which differ from the ground state's."}, "notes": ["The gradients are for atoms at rest. Vzz is the tensor's principal value of largest size. A coupling is the size of eQVzz/h, for the isotope's tabulated quadrupole moment Q (Stone, IAEA, INDC(NDS)-0833, 2021). A site's number counts its element's sites in the structure's order.", "Spin–orbit coupling is left out, which can move the gradients at and beside Pt. In our tests it moved some heavy elements' by next to nothing, and Bi's in Bi₂Se₃ by over half."], "caution": "Some of these results are doubtful; see the notes after them.", "structure": {"cell": {"a": 3.965, "c": 11.861}, "sites": [["Mg", "1a", 0, 0, 0], ["Nb", "2g", 0, 0, 0.3259], ["Pt", "1c", 0.5, 0.5, 0], ["Pt", "2e", 0, 0.5, 0.5], ["Pt", "2h", 0.5, 0.5, 0.3356], ["Pt", "4i", 0, 0.5, 0.1707]], "relaxed_in": "r²SCAN", "starting_structure": "a calculated one from the Alexandria database"}, "values": {"sites": {"Mg": {"Vzz_1e21_V_per_m2": 0.33, "asymmetry": 0.0, "isotope": "25Mg", "quadrupole_coupling_size_MHz": 1.61, "highest_NQR_line_MHz": 0.482}, "Nb": {"Vzz_1e21_V_per_m2": 0.61, "asymmetry": 0.0, "isotope": "93Nb", "quadrupole_coupling_size_MHz": 4.75, "highest_NQR_line_MHz": 0.792}, "Pt1": {"Vzz_1e21_V_per_m2": -8.27, "asymmetry": 0.0, "Vzz_axis": "along c"}, "Pt2": {"Vzz_1e21_V_per_m2": -7.72, "asymmetry": 0.36, "Vzz_axis": "at right angles to c"}, "Pt3": {"Vzz_1e21_V_per_m2": -6.9, "asymmetry": 0.0, "Vzz_axis": "along c"}, "Pt4": {"Vzz_1e21_V_per_m2": -10.5, "asymmetry": 0.09, "Vzz_axis": "at right angles to c"}}}, "ground_state": {"method": "r²SCAN", "program": "dft", "energy_above_hull_meV_per_atom": 22, "magnetic_order": "none"}, "notes_on_the_results": {"notes": ["By Löwdin's projections in the DFT code, Pt1's d orbitals hold 9.19 electrons, and dxy + dx²−y² − (dxz + dyz)/2 − dz² is +0.12, with z along the axis of Vzz; Pt2's d orbitals hold 8.95 electrons, and dxy + dx²−y² − (dxz + dyz)/2 − dz² is −0.03, with z along the axis of Vzz; Pt4's d orbitals hold 9.00 electrons, and dxy + dx²−y² − (dxz + dyz)/2 − dz² is −0.01, with z along the axis of Vzz. These counts move charge from anions to cations, so they compare only between sites with like neighbours, and to about 0.03 electron. A positive imbalance makes Vzz more positive, but uneven p orbitals, which aren't counted, often outweigh it.", "The gradient at Pt1, Pt2, Pt3 and Pt4 is what is left of large parts that cancel.", "At Mg and Nb, a coarser mesh of k-points may change the gradient by up to a quarter, or by 0.04 × 10²¹ V/m² where it is small.", "We haven't compared a gradient at Pt1, Pt2, Pt3 and Pt4 with measurement, so the known error doesn't cover it."]}, "run_times": {"this_property": ["r²SCAN single point with electric field gradients (12 atoms, 1,014 k-points): 2.0 min on 4 vCPUs (Intel Xeon).", "r²SCAN single point with electric field gradients on a coarser k-mesh as a check (12 atoms, 486 k-points): 62 s on 4 vCPUs (Intel Xeon).", "r²SCAN single point (12 atoms, 486 k-points): 29 s on 4 vCPUs (AMD EPYC).", "Together these used 14 vCPU-minutes."]}}